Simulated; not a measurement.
{"formula": "Ba2GdPaO6", "space_group": "Fm-3m", "property": "effective masses", "method": {"name": "r²SCAN without spin–orbit coupling or phonons, as the bare bands' conductivity masses, averaged over each edge's carriers at 300 K", "program": "The DFT code and BoltzTraP2 26.3.1"}, "notes": ["The distance to the next band is the least at one k-point, among the states within 0.1 eV of the edge.", "A density-of-states mass is that of one band with both spins which would hold as many carriers.", "The moments are held in their order, which a real crystal may have lost at 300 K. Another order, even of nearly the same energy, can halve or double a heavy mass.", "Values are capped at 50 mₑ. A heavier mass is only rough, and the interpolation's noise can make it far too light.", "In reality an actinide's 5f bands are much changed by spin–orbit coupling and by correlation, which are left out, so the figures for any edge that is made of them are only a rough guide.", "The remaining notes are on the crystal's structure and ground state.", "Few compounds of Pa have been made, so a missing competing phase is likelier than usual.", "The gap in r²SCAN is typically 20 to 30% too narrow, by our tests.", "With spin–orbit coupling a gap in r²SCAN is usually too narrow, so it needn't be nearer the real one than the gap without.", "r²SCAN can choose the wrong magnetic order, or give one to a crystal that really has none."], "caution": "Some of these results are doubtful; see the notes after them.", "values": {"electron_mass_mₑ": "over 50", "electron_density_of_states_mass_mₑ": 41, "effective_density_of_conduction_states_at_300_K_per_cm3": 6.6e+21, "conduction_bottom_at": "L", "distance_to_the_next_conduction_band_of_its_spin_eV": 0.46, "distance_to_the_conduction_bottom_of_the_other_spin_eV": 0.0, "hole_mass_mₑ": 0.95, "hole_density_of_states_mass_mₑ": 4.1, "effective_density_of_valence_states_at_300_K_per_cm3": 2.1e+20, "valence_top_at": "X", "distance_to_the_next_valence_band_of_its_spin_eV": 0.0, "distance_to_the_valence_top_of_the_other_spin_eV": 0.39}, "structure": {"cell": {"a": 8.862}, "sites": [["Ba", "8c", 0.25, 0.25, 0.25], ["Gd", "4a", 0, 0, 0], ["Pa", "4b", 0.5, 0.5, 0.5], ["O", "24e", 0.2556, 0, 0]], "relaxed_in": "r²SCAN", "starting_structure": "a calculated one from the Materials Project"}, "ground_state": {"method": "r²SCAN", "program": "dft", "energy_above_hull_meV_per_atom": 44, "magnetic_order": "ferromagnetic", "kind_of_order_is_decided_in_this_method": false}, "notes_on_the_results": {"notes": ["The conduction band comes within 0.02 eV of its bottom at X too.", "Electrons, whose edge lies at L: 150 mₑ in all directions. Their band comes within 0.02 eV of that edge at X, where the gap counts as direct. Their density-of-states mass, that of one band with both spins which would hold as many carriers as all their valleys do, is 41.0 mₑ. At the edge's own wavevector, the next band of its spin lies 0.47 eV higher. Among the states within 0.1 eV of the edge, that vertical distance falls to about 0.46 eV. The other spin's edge lies at about the same level.", "HSE06 puts the conduction bottom at Γ, so the electrons' masses may differ from these.", "The remaining notes are on the crystal's structure and ground state.", "The crystal lies 44 meV per atom above another structure of this formula, one built by analogy with a form of Ba₂NdTaO₆, in space group C2/m.", "The magnetic order is undecided, since the lowest states are too close to rank with confidence.", "The gap depends on the order: in r²SCAN and on the same k-points, another state, with opposed spins and no net moment, has a gap that is 0.06 eV wider."], "on_the_method": {"known_error": "We have no test on magnets or on bands as narrow as its electrons', whose masses depend strongly on the functional, and whose real carriers often hop as small polarons."}}, "run_times": {"this_property": ["r²SCAN single point with band energies (10 atoms, 6×6×6 k-mesh, bands at 20 k-points, spin-polarised): 23 s on 4 vCPUs (Intel Xeon).", "r²SCAN single point with band energies, 5 runs (10 atoms, 6×6×6 k-mesh, spin-polarised): from 14 s (bands at 115 k-points) to 41 s (bands at 320 k-points) on 16 vCPUs (Intel Xeon), summing to 2.0 min.", "BoltzTraP2, band interpolation and Boltzmann transport (10 atoms, 10 bands, 605 irreducible k-points): 29 s on 4 vCPUs (AMD EPYC).", "Together these used 35 vCPU-minutes."]}}